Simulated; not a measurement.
{"formula": "CoPdPt2", "space_group": "R-3m", "property": "plasma frequency and Fermi velocity", "method": {"name": "r²SCAN", "program": "The DFT code and BoltzTraP2 26.3.1", "known_error": "In our tests on 28 metals, its plasma frequencies missed the measured ones by 13% in the median and were mostly too high, most of all in the magnets Fe and FeSn, at 1.7 and 2.6 times the measured."}, "notes": ["BoltzTraP2 interpolated the bands from 338 irreducible k-points. The sums over the Fermi surface are at 300 K, without spin–orbit coupling. The plasma frequency is Drude's, unscreened. All electrons are taken to have one mean free path λ, which isn't calculated. Correlations that make electrons heavier are left out.", "These are the figures of the magnetic order that is given, and can change much with that order.", "The remaining notes are on the crystal's structure and ground state.", "r²SCAN puts the magnetic metals Cr, Fe and Co too low in energy beside many of their compounds, so one that has been made can seem unstable, most of all where that element is among its competing phases.", "r²SCAN can give a metal moments that are too large, or that the real one lacks, and can choose the wrong order."], "structure": {"cell": {"a": 2.726, "c": 26.656}, "sites": [["Co", "3a", 0, 0, 0], ["Pd", "3b", 0, 0, 0.5], ["Pt", "6c", 0, 0, 0.2554]], "relaxed_in": "r²SCAN", "starting_structure": "a calculated one from the Alexandria database"}, "values": {"plasma_frequency_eV": 6.84, "rms_fermi_velocity_1e5_m_per_s": 5.64, "resistivity_times_mean_free_path_1e-16_ohm_m2": 6.74, "lowest_plasma_frequency_eV": 4.15, "highest_plasma_frequency_eV": 7.85, "resistivity_times_mean_free_path_along_best_axis_1e-16_ohm_m2": 5.1, "resistivity_times_mean_free_path_along_worst_axis_1e-16_ohm_m2": 18.7, "spin_polarisation_of_current_percent": 5}, "ground_state": {"method": "r²SCAN", "program": "dft", "energy_above_hull_meV_per_atom": 31, "magnetic_order": "ferromagnetic"}, "notes_on_the_results": {"notes": ["The plasma frequency is 7.85 eV in the ab plane and 4.15 along c, with a root mean square of 6.84.", "The resistivity times λ is 5.10 × 10⁻¹⁶ Ω m² in the ab plane and 18.7 along c, with a harmonic mean of 6.74.", "The mean plasma frequency is 4.95 eV for the majority spin and 4.73 eV for the minority spin, which add in squares. In these sums the two spins have 0.19 and 0.61 states per eV and atom, with root-mean-square velocities of 8.36 and 4.47 × 10⁵ m/s. With one relaxation time, the current's spin polarisation is 5%, in favour of the majority spin.", "The remaining notes are on the crystal's structure and ground state.", "The crystal lies 31 meV per atom above another structure of this formula, one built by analogy with a form of CoNiPt₂, in space group P4/mmm."]}, "run_times": {"this_property": ["r²SCAN single point with band energies, 3 runs (4 atoms, 5,776 k-points, spin-polarised): from 12 s (bands at 338 k-points) to 15 s (bands at 320 k-points) on 16 vCPUs (AMD EPYC), summing to 40 s.", "BoltzTraP2, band interpolation and Boltzmann transport, 2 runs (4 atoms, 17 bands): 28 s (160 irreducible k-points) and 29 s (338 irreducible k-points) on 4 vCPUs (Intel Xeon).", "Together these used 14 vCPU-minutes."]}}